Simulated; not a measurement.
{"step": "H in the O vacancy → the vacancy + H on a nearby anion, in a cell of charge +1", "site": "a vacancy of O", "place": "5.4 Å into the amorphous HfO₂ from interface 1, amorphous In₂O₃ under amorphous HfO₂", "stack": "amorphous HfO₂ on amorphous In₂O₃", "series": ["the reactions of one O vacancy (at O219, a vacancy of O) in a stack of amorphous HfO₂ on amorphous In₂O₃, by the reagent", "the step H in the O vacancy → the vacancy + H on a nearby anion, in a cell of charge +1, at the O vacancy of amorphous HfO₂ in a stack of amorphous HfO₂ on amorphous In₂O₃, by its depth at interface 1, amorphous In₂O₃ under amorphous HfO₂"], "model": "The clean cell has 250 atoms and is 11.0 × 11.0 Å in the plane. It repeats 14 Å of amorphous In₂O₃ and 12 Å of amorphous HfO₂, with no vacuum. The periodic stack has 14 Å of amorphous In₂O₃ and 12 Å of amorphous HfO₂, with two abrupt interfaces and no hydrogen. Both glasses were melted and quenched together, with walls to keep their cations from mixing, on the learned potential NEP89, and then annealed on the learned potential PET-MAD, while a restraint kept the layers from polarising along the normal. This one was chosen from 8 that r²SCAN relaxed, by their energies, gaps, built-in fields and odd coordinations. r²SCAN aged it by keeping whichever of 420 local disturbances lowered it without ordering the glass further, and relaxed its atoms and its period at a fixed area. It is one model of many possible local structures.", "method": "Plane-wave PAW DFT in our DFT code, with waves that fade out about a cutoff of 510 eV and end at 561, the one k-point (¼, ¼, ¼) and 0.01 eV of Gaussian smearing. A model of springs sketched routes for this step, with its possible partners and the sides from which they meet. A learned potential followed those, and proposed 4 routes. The meta-GGA r²SCAN took a single point at each one's top, and relaxed the ends of each, with all atoms free in a fixed lattice. It ran a climbing-image nudged elastic band of five inner images on 2 of them, and the one with about the lowest top is given, with a preference for the named bonds and for low ends. The screened hybrid HSE06 then relaxed that route's ends and band again. The values in the double range-separated hybrid HISS are single points on HSE06's structures. A charge's periodic images are removed by this study's own solution of Komsa and Pasquarello's model for layered dielectrics. A band edge is the bulk's in the same functional, lined up by the potential in its layer. Every functional's start, top and end were solved with a search for lower electronic states. This is one step at one site of one model, and another mechanism can be lower. The energies have no vibrations, tunnelling or temperature.", "known_errors": "Against 10 measured activation energies of H₂'s reaction with dangling bonds and of the H's loss, with zero-point terms, HSE06 was 0.35 eV off on average (16% of their size). That missed our marks, but beat predicting no change between like cases. The others' mean misses were: HISS 0.36 eV (17%), r²SCAN 0.39 eV (18%). At the Si and Ge of a channel, its barriers counted from H₂ in the gas were on average 0.33 eV too low (21%), and its energies to free an H atom 0.48 eV too high (18%). Some of the measured barriers count from H₂ dissolved in the oxide, which could move that first error by 0.1 eV (6%) either way. Those are all in Si, SiGe, SiC or SiO₂, and no other material's, passivant's or step's energy was checked. In 162 cases drawn at random, a wider search from another seed found a top over 0.1 eV lower in r²SCAN for 11, by up to 1.05 eV (65% of its barrier). In 124 cases, VASP's r²SCAN barrier on the same structures differed by 0.01 eV on average (0.9%).", "notes": ["In HSE06 the program warned that an end may lie above its minimum, which would make the barrier from it too low.", "In r²SCAN another route's end, with the products placed otherwise, lies 1.55 eV under this one's, so the barrier from there is that much higher."], "conventions": "The reaction energy is the end's less the start's. Each is this route's own local minimum, with the reactants or the products side by side, and their lowest form can lie well under it. Atoms keep their numbers in the clean stack, but for added ones and the site's own H, which follow those, and z runs across the layers. Each near atom is given in one periodic image, so a bond may cross the cell's edge. An IAO charge is an atom's charge in our DFT code's intrinsic atomic orbitals. This thin cell's gap is wider than the bulk's, so it can hold a carrier on atoms that it would leave in a thick layer.", "bonds_in_HSE06": {"broken": ["O119–Hf164", "Hf155–H251", "Hf164–H251"], "formed": ["O235–H251"]}, "barrier_eV": {"HSE06": 2.34, "HISS": 2.53, "r²SCAN": 2.39}, "reverse_barrier_eV": {"HSE06": 0.42, "HISS": 0.5, "r²SCAN": 0.34}, "reaction_energy_eV": {"HSE06": 1.92, "HISS": 2.03, "r²SCAN": 2.05}, "agreement_of_the_functionals": {"spread_of_the_barrier": "0.19 eV, or 8% of HSE06's barrier", "all_give_the_reaction_energy_one_sign": true}, "paths": {"HSE06": {"distance_along_it_angstrom": [0.0, 0.78, 1.45, 2.28, 3.04, 3.77, 4.66], "uncorrected_energy_eV": [0.0, -0.03, 0.06, 0.59, 2.31, 1.87, 1.9], "lengths_angstrom": {"O119–Hf164": [2.26, 2.33, 2.98, 3.38, 3.39, 3.37, 3.36], "Hf155–H251": [2.09, 2.09, 2.09, 2.07, 2.08, 2.46, 2.47], "Hf164–H251": [2.02, 2.0, 1.91, 2.09, 2.76, 3.41, 3.46], "O235–H251": [2.94, 2.92, 2.82, 2.21, 1.28, 0.98, 0.98]}}, "r²SCAN": {"distance_along_it_angstrom": [0.0, 0.55, 1.24, 1.9, 2.57, 3.2, 3.76], "uncorrected_energy_eV": [0.0, 0.08, 0.15, 0.87, 2.37, 2.04, 2.03], "lengths_angstrom": {"O119–Hf164": [2.27, 2.77, 3.24, 3.41, 3.4, 3.36, 3.37], "Hf155–H251": [2.09, 2.09, 2.07, 2.05, 2.09, 2.42, 2.46], "Hf164–H251": [2.02, 1.92, 1.91, 2.19, 2.79, 3.38, 3.44], "O235–H251": [2.94, 2.89, 2.66, 2.08, 1.27, 0.99, 0.99]}}}, "hydrogen's_vibrations_in_r²SCAN": {"moving_atoms_with_all_others_held": ["H251"], "harmonic_modes_per_cm": {"start": [723, 871, 1410], "top": ["1310i", 976, 1440], "end": [808, 849, 3230]}, "zero_point_energy_to_add_eV": {"barrier": {"H": -0.037, "D": -0.026}, "reverse_barrier": {"H": -0.153, "D": -0.108}, "reaction_energy": {"H": 0.117, "D": 0.083}}}, "rates": {"about": "Estimates as (kT/h) exp(−barrier/kT), with any zero-point term above, and with no entropy or tunnelling. They are for atoms that already lie as at that end, so the supply of a reactant isn't in them. A barrier under 0.15 eV has none, nor has a path with no top between its ends, or an end that is held or that lies over a dip. The isotope ratio is from the harmonic partition functions of the modes above. An error of 0.1 eV is a factor of 18 at 125 °C, and of 6 at 400 °C.", "forward at 125 °C": {"log10_per_second": {"HSE06": -16.2, "HISS": -18.6, "r²SCAN": -16.9}, "spread_in_decades": 2.4, "rate_over_that_with_D_for_every_moving_H": 1.5}, "forward at 400 °C": {"log10_per_second": {"HSE06": -4.1, "HISS": -5.5, "r²SCAN": -4.5}, "spread_in_decades": 1.4, "rate_over_that_with_D_for_every_moving_H": 1.4}, "reverse at 125 °C": {"log10_per_second": {"HSE06": 9.5, "HISS": 8.5, "r²SCAN": 10.6}, "spread_in_decades": 2.1, "rate_over_that_with_D_for_every_moving_H": 4.0}, "reverse at 400 °C": {"log10_per_second": {"HSE06": 11.1, "HISS": 10.5, "r²SCAN": 11.7}, "spread_in_decades": 1.2, "rate_over_that_with_D_for_every_moving_H": 2.4}}, "electrons_in_HSE06": {"gap of amorphous In₂O₃, eV": 2.04, "start": {"iao_charges": {"H251": -0.34, "Hf164": 1.53, "Hf155": 1.54, "O235": -0.77}, "localised orbitals over the valence edge of amorphous In₂O₃": [{"eV": 5.26, "spin": "both", "filling": 0.0, "largest_shares": {"Hf155": 0.14, "H251": 0.05, "Hf164": 0.03, "Hf149": 0.02}}]}, "top": {"iao_charges": {"H251": 0.11, "Hf164": 1.29, "Hf155": 1.34, "O235": -0.77}, "localised orbitals over the valence edge of amorphous In₂O₃": [{"eV": 1.33, "spin": "both", "filling": 1.0, "largest_shares": {"H251": 0.3, "Hf164": 0.21, "O235": 0.14, "Hf155": 0.11}}, {"eV": 4.6, "spin": "both", "filling": 0.0, "largest_shares": {"Hf164": 0.11, "Hf155": 0.07, "H251": 0.05, "Hf149": 0.02}}]}, "end": {"iao_charges": {"H251": 0.36, "Hf164": 1.12, "Hf155": 1.31, "O235": -0.76}, "localised orbitals over the valence edge of amorphous In₂O₃": [{"eV": 2.13, "spin": "both", "filling": 1.0, "largest_shares": {"Hf164": 0.36, "Hf155": 0.21, "H251": 0.12}}, {"eV": 4.96, "spin": "both", "filling": 0.0, "largest_shares": {"Hf155": 0.19, "Hf164": 0.14, "Hf149": 0.09, "H251": 0.05}}]}}, "ends_in_HSE06": {"start": [{"atom": "H251", "bonds_angstrom": {"Hf164": 2.02, "Hf155": 2.087}, "bond_angles_degrees": [141.5]}, {"atom": "Hf164", "bonds_angstrom": {"O236": 1.998, "H251": 2.02, "O172": 2.031, "O95": 2.058, "O59": 2.153, "O119": 2.262}}, {"atom": "Hf155", "bonds_angstrom": {"H251": 2.087, "O208": 2.117, "O210": 2.124, "O93": 2.125, "O124": 2.133, "O235": 2.16, "O249": 2.23}}, {"atom": "O235", "bonds_angstrom": {"Hf156": 2.048, "Hf163": 2.113, "Hf155": 2.16}, "bond_angles_degrees": [100.2, 108.3, 150.2]}], "end": [{"atom": "H251", "bonds_angstrom": {"O235": 0.982}}, {"atom": "Hf164", "bonds_angstrom": {"O236": 1.993, "O172": 2.029, "O95": 2.052, "O59": 2.154, "Hf155": 3.392}}, {"atom": "Hf155", "bonds_angstrom": {"O124": 2.06, "O93": 2.111, "O249": 2.152, "O208": 2.163, "O210": 2.192, "O235": 2.317, "Hf164": 3.392}}, {"atom": "O235", "bonds_angstrom": {"H251": 0.982, "Hf156": 2.182, "Hf163": 2.281, "Hf155": 2.317}, "bond_angles_degrees": [87.2, 95.7, 98.3, 100.9, 108.1, 152.5]}]}, "near_atoms_in_HSE06_angstrom": {"start": {"H251": [0.23, 0.6, 1.26], "O235": [-1.03, -0.81, -0.99], "Hf155": [-1.7, -0.11, 0.94], "O210": [-0.69, -1.95, 1.22], "O243": [0.42, 1.28, -2.13], "Hf164": [1.23, 2.12, 2.13], "O93": [-2.24, 1.52, -0.32], "Hf149": [-0.7, 2.61, -1.13], "Hf163": [-0.28, -2.77, -0.77], "Hf156": [-0.46, -0.42, -2.92], "O232": [1.53, -2.52, 0.16], "O95": [0.1, 3.07, 0.7], "O245": [2.8, -0.61, -1.72], "O55": [0.71, -2.07, -2.48], "Hf162": [1.27, -2.42, 2.14], "O59": [2.92, 1.79, 0.83], "O208": [-3.24, -1.44, 0.34], "O124": [-2.44, 1.45, 2.19], "O214": [0.35, -1.31, 3.53], "O172": [2.53, 0.87, 3.06], "O249": [-2.61, -1.06, 2.74], "O236": [-0.13, 2.14, 3.59], "O203": [-2.14, 0.48, -3.67], "O180": [-1.98, -3.42, -1.8], "Hf133": [-2.64, -3.0, 1.72], "O119": [1.98, 4.23, 1.79]}, "top, those over 0.1 Å from the start": {"H251": [0.0, 0.0, 0.0], "O235": [-0.73, -0.65, -0.83], "Hf155": [-1.81, -0.08, 1.03], "Hf164": [1.01, 1.6, 2.0], "Hf149": [-0.72, 2.6, -1.03], "O95": [0.24, 3.05, 0.79], "Hf162": [1.19, -2.33, 2.16], "O59": [2.83, 1.86, 0.94], "O208": [-3.19, -1.46, 0.25], "O214": [0.29, -1.2, 3.54], "O172": [2.48, 0.67, 3.04], "O236": [-0.16, 2.05, 3.55], "O203": [-2.11, 0.54, -3.55], "O119": [2.03, 4.79, 1.48]}, "end, those over 0.1 Å from the start": {"H251": [0.04, -0.28, -0.62], "O235": [-0.8, -0.71, -0.93], "Hf155": [-1.73, -0.05, 1.09], "Hf164": [1.04, 1.65, 2.07], "Hf149": [-0.66, 2.56, -1.04], "Hf163": [-0.24, -2.91, -0.76], "Hf156": [-0.41, -0.44, -3.06], "O95": [0.28, 3.05, 0.78], "Hf162": [1.21, -2.3, 2.14], "O59": [2.87, 1.85, 0.95], "O208": [-3.15, -1.45, 0.26], "O172": [2.5, 0.65, 3.05], "O119": [2.06, 4.79, 1.46]}}, "other_routes_in_r²SCAN": ["Its top lies 0.02 eV under the given one's."], "run_times": ["r²SCAN relaxation in our DFT code (250 atoms): 114 s on 16 vCPUs (AMD EPYC).", "r²SCAN single point with a search for lower states in our DFT code, 4 runs (250 atoms): 163 to 623 s each on 32 vCPUs (AMD EPYC, Intel Xeon).", "sketches of the reaction's routes from a model of springs: 5 s on 2 vCPUs (AMD EPYC).", "searches for saddles and their ends with a learned potential, and not DFT (250 atoms): 29 s on one shared H100.", "r²SCAN single point in our DFT code, 4 runs (250 atoms): 66 to 114 s each on 16 vCPUs (AMD EPYC).", "r²SCAN relaxation of a reaction's end in our DFT code, 8 runs (250 atoms): 211 to 484 s each on 16 vCPUs (AMD EPYC, Intel Xeon).", "r²SCAN elastic band in our DFT code, 2 runs (250 atoms): 862 to 1,025 s each on 32 vCPUs (AMD EPYC).", "HSE06 relaxation in our DFT code (250 atoms): 29 s on one H200.", "HSE06 single point with a search for lower states in our DFT code, 4 runs (250 atoms): 55 to 67 s each on one H200.", "HSE06 relaxation of a reaction's end in our DFT code, 2 runs (250 atoms): 20 to 33 s each on one H200.", "HSE06 elastic band in our DFT code (250 atoms): 131 s on one H200.", "HISS single point with a search for lower states in our DFT code, 4 runs (250 atoms): 83 to 120 s each on one H200.", "r²SCAN displacements of hydrogen in our DFT code, 3 runs (250 atoms): 349 to 657 s each on 16 vCPUs (AMD EPYC, Intel Xeon)."]}